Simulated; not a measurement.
{"formula": "BaPd12Ge6", "space_group": "R-3m", "property": "relaxed structure and formation energy", "method": {"name": "r²SCAN", "program": "dft", "known_error": "On alloys and other crystals with few anions or none in our tests, it missed measured formation enthalpies by 0.05 eV per atom and volumes by 1.5% on average. Its competing phases and elements may have used any of our builds. Put on one zero, their energies agreed within 0.13 meV per atom in nine of ten, but about one magnetic run in fifty ended in another state."}, "notes": ["A learned potential took the relaxation's first steps, and DFT finished it. No distortion of lower symmetry was looked for, except any that an order of spins or orbitals brings, so the crystal may be unstable against one.", "The hull is built from a list of measured and predicted phases of these elements, in the same method. Most of those were relaxed by a learned potential and then loosely by DFT, which in a few left the potential's cell as it was.", "In our tests the cohesive energies of 22 transition metals missed by 0.4 eV per atom on average, and a compound carries its elements' errors in proportion.", "The states at the Fermi level are averaged over about 0.1 eV.", "A label such as Pd1 counts that element's sites, in the structure's order.", "The formation energy is relative to bcc Ba, fcc Pd (ferromagnetic in r²SCAN, unlike the real metal; the moments lower that metal by about 10 meV per Pd atom) and diamond Ge.", "Our list of phases has no other structure of this formula, so none was compared."], "values": {"formation_energy_eV_per_atom": -0.527, "energy_above_hull_meV_per_atom": 46, "cohesive_energy_eV_per_atom": 4.45, "band_gap_eV": 0.0, "states_at_fermi_level_per_eV_per_atom": 0.45, "unenhanced_sommerfeld_coefficient_mJ_per_K2_per_mol_of_atoms": 1.07, "density_g_per_cm3": 9.3, "volume_Å3_per_atom": 17.4, "magnetic_order": "none", "dimensions_of_bonding": 3, "is_polar": false, "nearest_neighbours_Å": {"Pd–Ge": 2.46, "Ba–Pd": 3.56}, "neighbours": {"Ba": "18 Pd (6 at 3.56 and 12 at 3.90 Å) and 6 Ge at 3.78 Å [6 more Ge at 4.45 Å]", "Pd1": "4 Ge (2 at 2.46 and 2 at 2.49 Å), 7 Pd (3 at 2.91, 2 at 3.01 and 2 at 3.14 Å) and 2 Ba at 3.90 Å", "Pd2": "4 Ge (1 at 2.49, 2 at 2.54 and 1 at 3.23 Å), 9 Pd at 2.91 to 3.14 Å and 1 Ba at 3.56 Å", "Ge": "8 Pd (7 at 2.46 to 2.54 and 1 at 3.23 Å), 2 Ge at 3.46 Å and 1 Ba at 3.78 Å [1 more Ba at 4.45 Å]"}, "lowest_mixture_of_other_formulas": [{"formula": "Pd2Ge", "space_group": "P-62m", "share_of_atoms": 0.553, "formation_energy_eV_per_atom": -0.522, "structure_is_from": "the Materials Project"}, {"formula": "BaPd5Ge3", "space_group": "Cmcm", "share_of_atoms": 0.237, "formation_energy_eV_per_atom": -0.649, "structure_is_from": "Alexandria"}, {"formula": "BaPd5Ge2", "space_group": "Pnma", "share_of_atoms": 0.21, "formation_energy_eV_per_atom": -0.621, "structure_is_by_analogy": true}], "energy_above_that_mixture_meV_per_atom": 46}, "structure": {"cell": {"a": 11.465, "c": 8.711}, "sites": [["Ba", "3a", 0, 0, 0], ["Pd", "18g", 0.3733, 0, 0.5], ["Pd", "18h", 0.0907, 0.9093, 0.3528], ["Ge", "18h", 0.1448, 0.8552, 0.6102]], "relaxed_in": "r²SCAN", "before_relaxation": {"source": "a calculated one from the Alexandria database", "space_group": "R-3m", "cell": {"a": 11.57, "c": 8.757}, "sites": [["Ba", "3a", 0, 0, 0], ["Pd", "18g", 0.3738, 0, 0.5], ["Pd", "18h", 0.0891, 0.9109, 0.3516], ["Ge", "18h", 0.1453, 0.8547, 0.6083]]}}, "notes_on_the_results": {"notes": ["The relaxed crystal is itself among the listed phases, one from Alexandria.", "No lower state came from starting with parallel spins."]}, "run_times": {"relaxation_and_ground_state": ["The learned potential PET-MAD, first guess at the structure, which DFT may not use (19 atoms): 16 s on 4 vCPUs (Intel Xeon).", "r²SCAN single point, 3 runs (19 atoms): from 14 s (100 k-points, light settings) to 30 s (28 k-points, spin-polarised) on 4 vCPUs, summing to 62 s.", "r²SCAN single point (19 atoms, 100 k-points, spin-polarised, light settings): 18 s on 16 vCPUs (Intel Xeon).", "r²SCAN single point (19 atoms, 7×7×7 k-mesh): 3 s on one H100 GPU.", "r²SCAN relaxation (19 atoms, 5×5×5 k-mesh, 6 steps): 24 s on 4 vCPUs (AMD EPYC 9R45).", "r²SCAN single point with band energies (19 atoms, 175 k-points, bands at 103 k-points): 3 s on one H100 GPU.", "Together these used 12 vCPU-minutes and 6 s of an H100."]}}